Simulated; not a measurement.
{"formula": "RbCuZrSe3", "space_group": "Cmcm", "property": "the band gap as a Kohn–Sham gap plus an explicit derivative discontinuity", "method": {"name": "the GLLB-SC potential, starting from the crystal as relaxed in r²SCAN+rVV10", "program": "GPAW 26.7.0", "run_in": "GLLB-SC", "in_general": "Kuisma and colleagues' potential (2010) models exact exchange, and jumps when an electron is added. It runs self-consistently on the ground state's structure, in any antiferromagnetic order, without spin–orbit coupling. Against measured gaps (Tran and Blaha's list, 2017), at measured cells, ours err by 0.35 eV without bias for 29 common s–p semiconductors. They average 0.8 eV too high for 19 wide-gap insulators, and 0.9 too low for four copper(I) compounds. GPAW gives the levels and the discontinuity, and our own scripts find the band edges. Any check in JDFTx uses pseudopotentials from an atomic solver of our own, since it can't read GPAW's files."}, "values": {"band_gap_in_GLLB-SC_in_eV": 1.11, "excess_of_the_least_direct_gap_over_the_band_gap_in_GLLB-SC_in_eV": 0}, "structure": {"cell": {"a": 3.891, "b": 15.067, "c": 10.187}, "sites": [["Rb", "4c", 0, 0.2543, 0.25], ["Cu", "4c", 0, 0.5346, 0.25], ["Zr", "4a", 0, 0, 0], ["Se", "4c", 0, 0.9374, 0.25], ["Se", "8f", 0, 0.3791, 0.5518]], "relaxed_in": "r²SCAN+rVV10", "starting_structure": "a calculated one from the Alexandria database"}, "notes_on_the_results": {"notes": ["Band gap in GLLB-SC, by GPAW, on the structure that r²SCAN+rVV10 gave: 1.11 eV, direct, at Γ.", "The Kohn–Sham levels lie 0.81 eV apart, and the derivative discontinuity raises the empty ones by 0.30 eV.", "Band gap in r²SCAN+rVV10 itself, by our DFT code in the ground state: 0.48 eV, direct, at Γ."]}, "run_times": {"this_calculation": ["GPAW, GLLB-SC ground state and band-edge search (12 atoms, 81 k-points): 5.8 min on 16 vCPUs (Intel Xeon)."]}}